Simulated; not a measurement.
{"formula": "YSbO4", "space_group": "I4_1/a", "property": "spin–orbit splittings at the band edges", "method": {"name": "r²SCAN with spin–orbit coupling", "program": "dft", "known_error": "In our tests on 11 semiconductors with no atom heavier than tellurium, r²SCAN's split-off energies were typically 5% under the measured ones (in Carrier and Wei, arXiv:cond-mat/0403409), while its gaps are usually too narrow, and its spin splittings have had only one test against measurement (Sakano et al., arXiv:1205.3005)."}, "notes": ["The bands, and so the gap, were made self-consistent with spin–orbit coupling, with no atom moved.", "The crystal has an inversion, which with time reversal keeps every level twofold, so no band's spins are split.", "Coordinates of k are in the reciprocal axes of the conventional cell.", "The remaining notes are on the crystal's structure and ground state.", "The gap in r²SCAN is typically 20 to 30% too narrow, by our tests."], "caution": "The crystal's structure or ground state is in some doubt; see the notes after the results.", "values": {"r²SCAN_gap_without_the_coupling_eV": 3.31, "r²SCAN_gap_with_the_coupling_eV": 3.32, "valence_top_at": "zone-boundary point k = (0, 0, 1)", "conduction_bottom_at": "Γ", "valence_spin_splitting_meV": 0, "valence_spin_splitting_coefficient_α_eV_Å": 0, "conduction_spin_splitting_meV": 0, "conduction_spin_splitting_coefficient_α_eV_Å": 0}, "structure": {"origin_choice": 2, "cell": {"a": 5.212, "c": 11.11}, "sites": [["Y", "4a", 0, 0.25, 0.125], ["Sb", "4b", 0, 0.25, 0.625], ["O", "16f", 0.1805, 0.0034, 0.2864]], "relaxed_in": "r²SCAN", "starting_structure": "a calculated one from the Alexandria database"}, "ground_state": {"method": "r²SCAN", "program": "dft", "energy_above_hull_meV_per_atom": 55, "magnetic_order": "none"}, "notes_on_the_results": {"notes": ["Without the coupling, neither edge is a threefold level that lies clear of the other bands, so no split-off energy is given.", "The remaining notes are on the crystal's structure and ground state.", "The crystal lies 55 meV per atom above another structure of this formula, one from the Materials Project in space group P-1."]}, "run_times": {"this_property": ["r²SCAN+SOC single point with band energies (12 atoms, 75 k-points, with a search for the band edges over many further k-points): 16 s on 16 vCPUs (Intel Xeon)."]}}